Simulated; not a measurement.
{"formula": "CsBe2VCl8", "space_group": "R-3", "property": "orbital make-up of the electronic states", "method": {"name": "r²SCAN+U+rVV10 (U = 1 eV on V), with Löwdin's projections of the states", "program": "our DFT code", "known_error": "In our tests on eleven compounds of Cr to Ni, VASP's U, which acts on other orbitals than our DFT code's, gave the d states 1 to 9 points more of the valence edge, in one made the lowest empty state another band's, and moved the d states' centre up by up to 0.4 eV and the anion's p down by up to 0.6 in the five where those were compared, while another choice of orbitals often changes a share by 10 to 60% of itself."}, "notes": ["Our DFT code projects the states on free atoms' orbitals, made orthogonal by Löwdin's method, and our own script averages over energy, so counts and shares are approximate.", "A shell's centre is the mean energy of the middle 80% of its filled states, over all its element's atoms, and its marks are the means around their 10% and 90% points. Its count includes its share of the bonds, so a formally empty shell has one too.", "Energies are from the valence-band top, and states are counted down to −17 eV. A shell may have gaps between its marks, so its centre is a mean and needn't be a level. Weight in a distant band can pull a mark far out, and the centre too.", "The U lowers the filled states of the shell that it acts on and raises the empty ones, so these figures depend on its size.", "The shares of the highest filled and the lowest empty state are means over any states that are degenerate with them. Those within 0.3 eV can differ, since a flatter band nearby can outweigh that state.", "The rest of the states lies in shells that aren't named, such as most elements' outer s, or in no orbital, as between the atoms. Most metals' empty p shells aren't projected on, so their neighbours' counts and shares take in part of that weight.", "The empty d shell of Cs isn't projected on, so the other atoms' shares take in part of that weight.", "These states are calculated without spin–orbit coupling, which would split Cs 5p.", "The remaining notes are on the crystal's structure and ground state.", "In our tests on five chlorides and bromides, the gap in r²SCAN with a U was up to 1.5 eV too narrow.", "r²SCAN+U+rVV10 can choose the wrong magnetic order, or give one to a crystal that really has none."], "caution": "The crystal's structure or ground state is in some doubt; see the notes after the results.", "structure": {"cell": {"a": 5.988, "c": 26.972}, "sites": [["Cs", "3a", 0, 0, 0], ["Be", "6c", 0, 0, 0.2426], ["V", "3b", 0, 0, 0.5], ["Cl", "6c", 0, 0, 0.3145], ["Cl", "18f", 0.0004, 0.3464, 0.1153]], "relaxed_in": "r²SCAN+U+rVV10 (U = 1 eV on V)", "starting_structure": "a calculated one from the Alexandria database"}, "values": {"filled_shells": {"Cs 5p": {"electrons_per_atom": 6.0, "centre_eV": -5.88, "lower_mark_eV": -6.0, "upper_mark_eV": -5.2}, "V 3d": {"electrons_per_atom": 3.4, "centre_eV": -1.89, "lower_mark_eV": -4.9, "upper_mark_eV": -0.1}, "Cl 3p": {"electrons_per_atom": 5.4, "centre_eV": -2.13, "lower_mark_eV": -4.3, "upper_mark_eV": -0.6}}, "shares_within_0.3_eV_of_the_valence_band_top_percent": {"Cl 3p": 74, "V 3d": 23, "the rest": 2}, "shares_within_0.3_eV_of_the_conduction_band_bottom_percent": {"V 3d": 83, "Cl 3p": 15, "the rest": 2}, "shares_of_the_highest_filled_state_percent": {"Cl 3p": 51, "V 3d": 48, "the rest": 1}, "shares_of_the_lowest_empty_state_percent": {"V 3d": 88, "Cl 3p": 10, "the rest": 3}, "other_spins_edge_below_the_valence_band_top_eV": 0.19, "other_spins_edge_above_the_conduction_band_bottom_eV": 1.29, "top_and_bottom_have_opposite_spins": false}, "ground_state": {"method": "r²SCAN+U+rVV10", "program": "our DFT code", "energy_above_hull_meV_per_atom": 39, "magnetic_order": "ferromagnetic", "kind_of_order_is_decided_in_this_method": false}, "notes_on_the_results": {"notes": ["The highest energy at which Cs 5p holds most of the states is −5.72 eV, and the next band begins 0.60 eV above that.", "The remaining notes are on the crystal's structure and ground state.", "The crystal's relaxation moved far from the starting structure.", "The magnetic order is undecided, since the lowest states are too close to rank with confidence.", "The electrons with a U may settle in several states, and this is the lowest that a search found in this cell."]}, "run_times": {"this_property": ["Our DFT code, r²SCAN+U+rVV10 single point with density of states (12 atoms, 5×5×5 k-mesh, 11×11×11 k-mesh for the density of states, spin-polarised): 95 s on 16 vCPUs (Intel Xeon)."]}}